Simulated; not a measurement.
{"formula": "Ca2ZnP2", "space_group": "P2_1/c", "property": "refractive index and optical absorption", "method": {"name": "r²SCAN by independent particles, moved to HSE06's gap, without excitons, local fields, phonons or spin–orbit coupling", "program": "dft", "known_error": "In our tests on 54 crystals with direct gaps over 1.2 eV, it missed the refractive index measured below the gap by 3% on average, while Abbe numbers were about a quarter too high, and absorption near the edge was often only half the measured."}, "notes": ["The onsets share the error of HSE06's gap. In our tests on 150 semiconductors to which it gave 1 to 4 eV, HSE06 missed the measured gap by 0.3 eV on average, and was up to about 1 eV too narrow in ionic ones.", "The remaining notes are on the crystal's structure and ground state.", "The gap in r²SCAN is typically 20 to 30% too narrow, by our tests."], "caution": "Some of these results are doubtful; see the notes after them.", "values": {"refractive_index_at_long_wavelengths": 2.9, "electronic_permittivity": 8.41, "refractive_index_at_589_nm": 3.36, "refractive_index_at_589_nm_by_polarisation": {"at 28° from c": 3.31, "at 32° from a": 3.36, "along b": 3.41}, "birefringence_at_long_wavelengths": 0.063, "birefringence_at_589_nm": 0.095, "abbe_number": null, "onset_of_direct_absorption_at_1_per_μm_eV": 2.35, "onset_above_band_gap_eV": 0.41, "onset_of_direct_absorption_at_10_per_μm_eV": 2.65, "direct_absorption_at_589_nm_per_μm": 0.19, "efficiency_of_an_ideal_solar_cell_0.5_μm_thick_by_direct_absorption_percent": 14.3}, "structure": {"cell": {"a": 8.564, "b": 7.24, "c": 7.089, "beta": 94.09}, "sites": [["Ca", "4e", 0.0855, 0.2397, 0.0157], ["Ca", "4e", 0.3433, 0.6921, 0.974], ["Zn", "4e", 0.3772, 0.0899, 0.8351], ["P", "4e", 0.1355, 0.5635, 0.2484], ["P", "4e", 0.3923, 0.1043, 0.2039]], "relaxed_in": "r²SCAN", "starting_structure": "a calculated one from the Alexandria database"}, "ground_state": {"method": "r²SCAN", "program": "dft", "energy_above_hull_meV_per_atom": 30, "magnetic_order": "none"}, "notes_on_the_results": {"notes": ["Every transition is moved up by 0.39 eV, which makes the least direct gap 1.94 eV, as in HSE06. That is also its band gap.", "The transition across r²SCAN's least direct gap, at Γ, is forbidden or nearly so: its Kane energy 2|p|²/m is under 0.01 eV. The first transition at that point whose mean Kane energy is 1 eV or more lies 0.63 eV higher.", "Direct absorption that is under 1 per μm, but can still matter in a thick piece, begins at the least direct gap of 1.94 eV.", "Some polarisation reaches 1 per μm at 2.21 eV, and at 2.48 eV all of them do, a spread of 0.27 eV. The first polarisation lies at 21° from a and the last at 19° from c, 54° apart. In between, the strongest absorption falls back to 1.4 per μm, at 2.37 eV.", "Up to 9 eV, the mean ε₂, smoothed by 0.1 eV, has a peak of 14 at 4.4 eV.", "Light of 589 nm lies above the direct gap, so the index there is the real part of a complex one, which we haven't tested and which can change fast with the wavelength. The mean index rises by 0.6585 from 656 to 486 nm, for an Abbe number of 3.6, which doesn't count, since the crystal absorbs at or near those wavelengths.", "Sunlight (AM1.5G) offers 16.0 mA/cm² above the band gap of 1.94 eV, of which a film 500 nm thick on a mirror, with no reflection at its front, absorbs 9.5. With only the radiative loss of a perfect absorber with that gap, a film's efficiency would be 14.3%.", "The remaining notes are on the crystal's structure and ground state.", "The crystal lies 30 meV per atom above another structure of this formula, one built by analogy with a form of Ca₂CdP₂, in space group Cmc2_1."]}, "run_times": {"this_property": ["HSE06 single point with band energies (20 atoms, 24 k-points, bands at 3 k-points): 26 s on 16 vCPUs (AMD EPYC).", "r²SCAN single point with independent-particle optics (20 atoms, 40 k-points, 207 bands, k·p interpolation between the k-points): 2.3 min on 4 vCPUs (AMD EPYC).", "r²SCAN single point with independent-particle optics (20 atoms, 40 k-points, 1 k-point for the optics, 74 empty bands): 41 s on 4 vCPUs (AMD EPYC).", "Together these used 19 vCPU-minutes."]}}